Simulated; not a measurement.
{"material": "amorphous MgSrO₂ on 4H-SiC", "family": "amorphous insulators on GaN and silicon carbide", "design": {"channel": "4H-SiC", "host": "Mg", "guest": "Sr", "share": 0.5, "nitrogen": 0}, "what": "one cell of amorphous MgSrO₂", "formula": "Mg29Sr29O58", "method": "Quenched from the melt with the learned potential PET-MAD, which also gave the vibrations, and relaxed with its cell in r²SCAN (our DFT code). The gap with vibrations is from one snapshot, so its difference from the gap at rest is noisy. A gap is at Γ. It passes over one filled level for every 20 anions, and up to as many empty ones that are spread over fewer than ten atoms. The optical permittivity is from r²SCAN in VASP.", "check_against_measurements": {"summary": "Barriers for holes were compared with 18 photoemission values from three groups, mostly of simple oxides on GaN. A change of insulator within one group's values was 0.63 eV off, against 1.03 eV for predicting no change, but among the metal oxides alone it was hardly better than predicting no change. Barriers for electrons failed the same check (1.6 eV off, no better than no change), and oxynitrides, the interface's own dipole and the other properties are unchecked.", "properties": {"barrier for holes": {"bar": "missed, with an error in a change of 0.63 eV, where 0.5 was allowed and predicting no change gives 1.03", "least_change_taken_as_resolved": "0.65 eV"}}, "failed": {"barrier for electrons": "an error in a change of 1.63 eV, against a bar of 0.50 and 1.60 for predicting no change"}}, "known_limit": "Against 12 measured cases on GaN and SiC, ten of this method's conduction edges were within about 0.8 eV, as often high as low. MgO's was about 3 eV too low, and that of an oxide of Al and Ti 1.5 eV too high. So a change in the barrier for electrons between insulators was no better than predicting none.", "caveats": ["By our own rule, a cell is partly crystallised if its cations' strongest Bragg peak is over half a perfect crystal's. Glassy ones have 0.15 to 0.4 of it, and some lie between.", "The hybrid's gaps of these glasses can miss those of real films by about 2 eV either way. Silica's is 9.9 eV against a measured 8.9 (Afanas'ev and Stesmans, 2000), and MgO's barriers on GaN are 2.3 eV for holes and 0.1 for electrons, against a measured 1.2 and 2.8 (Supardan and colleagues, 2019)."], "quench_ps": 14.4, "partly_crystallised": false, "density_g_cm3": 3.74, "optical_permittivity_zz": 3.108, "gap_ev": {"r2scan": 2.727, "hse06": 3.649, "dielectric_dependent_pbe0": 4.988, "dielectric_dependent_pbe0_with_vibrations": 4.84}, "cations": {"Mg": {"anions_around": 4.034, "median_bond_angstrom": 1.994}, "Sr": {"anions_around": 5.552, "median_bond_angstrom": 2.523}}, "largest_force_left_ev_angstrom": 0.026, "structure_from_learned_potential": {"lattice_angstrom": [[12.282, 0.0, 0.0], [0.0, 12.282, 0.0], [0.0, 0.0, 12.282]], "sites_fractional": [["O", 0.4016, 0.2554, 0.986], ["O", 0.0966, 0.9041, 0.7003], ["O", 0.7117, 0.4104, 0.8348], ["O", 0.1366, 0.0292, 0.1878], ["O", 0.7042, 0.1285, 0.0231], ["O", 0.34, 0.0687, 0.8465], ["Sr", 0.4919, 0.8421, 0.5878], ["Sr", 0.4045, 0.5493, 0.1525], ["Sr", 0.156, 0.6527, 0.2258], ["Sr", 0.1074, 0.1124, 0.3717], ["O", 0.4708, 0.1865, 0.4092], ["O", 0.8611, 0.6952, 0.4102], ["O", 0.5695, 0.6365, 0.2326], ["O", 0.408, 0.9735, 0.1143], ["Mg", 0.259, 0.3715, 0.0201], ["O", 0.6391, 0.8865, 0.6963], ["Mg", 0.7454, 0.6834, 0.5346], ["Mg", 0.9064, 0.5498, 0.3535], ["Sr", 0.0209, 0.3969, 0.8618], ["Sr", 0.9966, 0.0805, 0.7172], ["O", 0.8581, 0.7482, 0.6323], ["Sr", 0.5264, 0.0605, 0.9683], ["Sr", 0.3247, 0.1945, 0.5419], ["Mg", 0.605, 0.2488, 0.4737], ["Sr", 0.1642, 0.3924, 0.256], ["Sr", 0.784, 0.6054, 0.8085], ["Mg", 0.3435, 0.6611, 0.7146], ["O", 0.1629, 0.2702, 0.0928], ["O", 0.5006, 0.4731, 0.9868], ["Mg", 0.4661, 0.6017, 0.8981], ["Mg", 0.4982, 0.3399, 0.0826], ["Mg", 0.6668, 0.0475, 0.6885], ["Sr", 0.8299, 0.3892, 0.6385], ["O", 0.1034, 0.6607, 0.5393], ["Sr", 0.2588, 0.8983, 0.8274], ["Sr", 0.9674, 0.8869, 0.5088], ["Mg", 0.6948, 0.4504, 0.4358], ["O", 0.7805, 0.4677, 0.2992], ["O", 0.7509, 0.5803, 0.0538], ["O", 0.9501, 0.2687, 0.7396], ["Sr", 0.9173, 0.4803, 0.0922], ["O", 0.5007, 0.9107, 0.381], ["Mg", 0.3021, 0.2202, 0.8637], ["O", 0.839, 0.9319, 0.3614], ["O", 0.7184, 0.5341, 0.577], ["Mg", 0.2372, 0.5696, 0.492], ["Sr", 0.0611, 0.3294, 0.516], ["O", 0.1393, 0.9186, 0.4193], ["O", 0.7561, 0.3031, 0.4635], ["Sr", 0.431, 0.6885, 0.3685], ["Mg", 0.4142, 0.327, 0.3535], ["Mg", 0.9482, 0.6158, 0.5573], ["Mg", 0.1201, 0.5649, 0.6702], ["O", 0.8862, 0.3029, 0.0163], ["O", 0.9212, 0.973, 0.0282], ["O", 0.5961, 0.7057, 0.491], ["Sr", 0.3048, 0.1537, 0.1461], ["Sr", 0.5243, 0.5426, 0.5903], ["O", 0.9905, 0.0994, 0.5279], ["O", 0.0328, 0.8125, 0.1999], ["Mg", 0.4387, 0.1075, 0.7289], ["Mg", 0.5134, 0.0468, 0.4655], ["O", 0.9965, 0.5963, 0.9493], ["O", 0.8393, 0.8014, 0.8642], ["O", 0.5374, 0.4006, 0.4499], ["Sr", 0.669, 0.8033, 0.3391], ["Mg", 0.6641, 0.4703, 0.9781], ["Mg", 0.1583, 0.8914, 0.2696], ["Sr", 0.2137, 0.8243, 0.5648], ["O", 0.245, 0.2686, 0.3903], ["O", 0.3933, 0.6998, 0.012], ["O", 0.4129, 0.0275, 0.5925], ["O", 0.4098, 0.5221, 0.7617], ["Sr", 0.9969, 0.1811, 0.1256], ["O", 0.2184, 0.3622, 0.8638], ["Mg", 0.8521, 0.3216, 0.3287], ["O", 0.196, 0.6682, 0.7634], ["Sr", 0.5219, 0.3422, 0.8248], ["O", 0.4182, 0.7915, 0.764], ["O", 0.3544, 0.6705, 0.5539], ["Sr", 0.818, 0.1117, 0.4353], ["Sr", 0.6202, 0.7372, 0.0569], ["O", 0.0059, 0.2765, 0.3263], ["O", 0.2998, 0.8099, 0.2415], ["Sr", 0.1922, 0.6388, 0.9552], ["O", 0.2247, 0.5093, 0.0918], ["Mg", 0.4095, 0.9233, 0.2591], ["O", 0.8123, 0.0198, 0.7653], ["O", 0.6357, 0.9018, 0.9459], ["Mg", 0.7514, 0.2547, 0.1073], ["O", 0.94, 0.471, 0.4864], ["Mg", 0.0669, 0.926, 0.0804], ["Sr", 0.899, 0.7436, 0.0417], ["O", 0.2855, 0.5556, 0.3427], ["O", 0.5838, 0.1477, 0.7826], ["O", 0.2092, 0.4514, 0.6043], ["O", 0.8104, 0.1902, 0.2401], ["Mg", 0.327, 0.8332, 0.0768], ["Mg", 0.2956, 0.4089, 0.7315], ["Mg", 0.5709, 0.8146, 0.8242], ["Mg", 0.896, 0.8026, 0.2846], ["O", 0.6066, 0.6637, 0.8644], ["Mg", 0.6785, 0.522, 0.1923], ["O", 0.3707, 0.2641, 0.7185], ["O", 0.3943, 0.3474, 0.1994], ["Sr", 0.7843, 0.2181, 0.8631], ["O", 0.651, 0.3762, 0.1115], ["O", 0.9685, 0.5442, 0.7093], ["Sr", 0.7786, 0.0056, 0.1642], ["Sr", 0.0098, 0.7456, 0.7802], ["Mg", 0.7925, 0.9507, 0.9197], ["O", 0.1813, 0.8405, 0.0024], ["O", 0.6469, 0.0991, 0.5358], ["Mg", 0.7898, 0.8596, 0.7247], ["O", 0.7736, 0.8046, 0.1766], ["O", 0.0137, 0.537, 0.2445]]}, "structure_after_r2scan": {"lattice_angstrom": [[12.17, -0.225, 0.114], [-0.225, 12.102, -0.15], [0.114, -0.15, 12.59]], "sites_fractional": [["O", 0.3949, 0.2603, 0.9824], ["O", 0.1054, 0.9145, 0.6989], ["O", 0.711, 0.4146, 0.836], ["O", 0.1452, 0.0271, 0.1891], ["O", 0.7228, 0.1163, 0.0084], ["O", 0.3481, 0.0648, 0.8482], ["Sr", 0.5005, 0.8344, 0.5966], ["Sr", 0.3998, 0.5505, 0.1542], ["Sr", 0.1545, 0.6493, 0.226], ["Sr", 0.1016, 0.1139, 0.3618], ["O", 0.4607, 0.1726, 0.4149], ["O", 0.8627, 0.7007, 0.4082], ["O", 0.5668, 0.6342, 0.2362], ["O", 0.4208, 0.9779, 0.1181], ["Mg", 0.2485, 0.3675, 0.0136], ["O", 0.6442, 0.8862, 0.7043], ["Mg", 0.7482, 0.6832, 0.5327], ["Mg", 0.9056, 0.5508, 0.356], ["Sr", 0.0141, 0.4065, 0.8568], ["Sr", 0.0023, 0.0904, 0.7129], ["O", 0.8606, 0.7533, 0.6302], ["Sr", 0.5312, 0.0593, 0.9634], ["Sr", 0.3062, 0.174, 0.5425], ["Mg", 0.5981, 0.2422, 0.4742], ["Sr", 0.1635, 0.3867, 0.2564], ["Sr", 0.778, 0.6074, 0.7943], ["Mg", 0.3428, 0.6579, 0.7172], ["O", 0.1617, 0.2639, 0.0955], ["O", 0.4998, 0.4771, 0.9906], ["Mg", 0.4642, 0.6016, 0.9003], ["Mg", 0.4937, 0.3427, 0.0814], ["Mg", 0.6712, 0.0489, 0.689], ["Sr", 0.8287, 0.3904, 0.6309], ["O", 0.1082, 0.6702, 0.5487], ["Sr", 0.2622, 0.8926, 0.8287], ["Sr", 0.9728, 0.8859, 0.5035], ["Mg", 0.6902, 0.4482, 0.4363], ["O", 0.774, 0.4686, 0.3016], ["O", 0.7508, 0.5831, 0.0616], ["O", 0.9444, 0.2762, 0.7318], ["Sr", 0.9182, 0.4847, 0.0921], ["O", 0.5019, 0.9026, 0.3801], ["Mg", 0.3017, 0.2148, 0.8609], ["O", 0.8499, 0.9373, 0.3583], ["O", 0.7137, 0.5335, 0.5792], ["Mg", 0.2345, 0.5746, 0.4953], ["Sr", 0.06, 0.3316, 0.5105], ["O", 0.1508, 0.9254, 0.4187], ["O", 0.751, 0.3012, 0.4592], ["Sr", 0.4292, 0.6931, 0.3708], ["Mg", 0.4081, 0.316, 0.3584], ["Mg", 0.9526, 0.6204, 0.5611], ["Mg", 0.1202, 0.5708, 0.673], ["O", 0.891, 0.3059, 0.0096], ["O", 0.9279, 0.9733, 0.0368], ["O", 0.5983, 0.7023, 0.4908], ["Sr", 0.3067, 0.1513, 0.138], ["Sr", 0.516, 0.5385, 0.5858], ["O", 0.9957, 0.1046, 0.5275], ["O", 0.0378, 0.8085, 0.2009], ["Mg", 0.4392, 0.1037, 0.7251], ["Mg", 0.5068, 0.0362, 0.4714], ["O", 0.9972, 0.6006, 0.9519], ["O", 0.8432, 0.8101, 0.8614], ["O", 0.5325, 0.3926, 0.4526], ["Sr", 0.6723, 0.7975, 0.3407], ["Mg", 0.6647, 0.4754, 0.9783], ["Mg", 0.165, 0.8915, 0.2708], ["Sr", 0.2268, 0.8431, 0.5643], ["O", 0.2407, 0.2698, 0.3986], ["O", 0.3963, 0.7005, 0.0167], ["O", 0.4024, 0.0113, 0.5955], ["O", 0.4075, 0.5186, 0.7638], ["Sr", 0.991, 0.1753, 0.115], ["O", 0.2107, 0.3526, 0.8608], ["Mg", 0.8447, 0.3207, 0.3218], ["O", 0.1962, 0.6703, 0.7721], ["Sr", 0.519, 0.3474, 0.8231], ["O", 0.4249, 0.7868, 0.7707], ["O", 0.3569, 0.6722, 0.5593], ["Sr", 0.8212, 0.1137, 0.4362], ["Sr", 0.615, 0.7354, 0.0608], ["O", 0.997, 0.2719, 0.3293], ["O", 0.3034, 0.8106, 0.2385], ["Sr", 0.1925, 0.6408, 0.9591], ["O", 0.2202, 0.5064, 0.0904], ["Mg", 0.4153, 0.9286, 0.2603], ["O", 0.8169, 0.0292, 0.7657], ["O", 0.6378, 0.8995, 0.9525], ["Mg", 0.753, 0.2515, 0.0961], ["O", 0.9396, 0.4772, 0.4865], ["Mg", 0.073, 0.9229, 0.0856], ["Sr", 0.8907, 0.7481, 0.0336], ["O", 0.2768, 0.5602, 0.3461], ["O", 0.5852, 0.1503, 0.7799], ["O", 0.2073, 0.4554, 0.6084], ["O", 0.8024, 0.1917, 0.2296], ["Mg", 0.3319, 0.837, 0.0785], ["Mg", 0.2894, 0.4024, 0.7297], ["Mg", 0.5764, 0.8124, 0.8308], ["Mg", 0.8984, 0.8054, 0.2797], ["O", 0.6097, 0.6616, 0.87], ["Mg", 0.6764, 0.5196, 0.1938], ["O", 0.3651, 0.2559, 0.7132], ["O", 0.3977, 0.3428, 0.2063], ["Sr", 0.7839, 0.2251, 0.8551], ["O", 0.6512, 0.3708, 0.1021], ["O", 0.9652, 0.5504, 0.7086], ["Sr", 0.7719, 0.0031, 0.1633], ["Sr", 0.0133, 0.7543, 0.7795], ["Mg", 0.7933, 0.9655, 0.9246], ["O", 0.1879, 0.8434, 0.0034], ["O", 0.6431, 0.0934, 0.5386], ["Mg", 0.7965, 0.8663, 0.728], ["O", 0.7733, 0.8048, 0.1787], ["O", 0.0126, 0.5254, 0.2485]]}, "run_times": ["r²SCAN and HSE06 on the channel's crystal in our DFT code (8 atoms): 8 s on 16 vCPUs (Intel Xeon).", "melt, quench and vibrations of the glass with PET-MAD, 6 runs (116 atoms): 2,060 to 2,735 s each on 4 vCPUs (AMD EPYC).", "r²SCAN relaxation of the glass in our DFT code, 6 runs (116 atoms): 131 to 851 s each on 16 vCPUs (AMD EPYC).", "levels of the glass in our DFT code, once with HSE06 and twice with dielectric-dependent PBE0, 6 runs (116 atoms): 345 to 571 s each on 16 vCPUs (AMD EPYC, Intel Xeon).", "melt and quench of the insulator on the channel with PET-MAD, 10 runs (288 atoms): 709 to 2,894 s each on 16 vCPUs (AMD EPYC, Intel Xeon).", "r²SCAN relaxation of the stack in our DFT code, 10 runs (384 atoms): 237 to 1,064 s each on 16 vCPUs (AMD EPYC, Intel Xeon)."]}